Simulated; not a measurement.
{"formula": "DyCuPb", "space_group": "P6_3mc", "property": "surface energy and work function", "of": {"face": "(1 0 -1 2)", "terminations": ["half a plane of Cu, with Pb at 0.54 Å beneath it as cut", "half a plane of Cu, with Pb at 1.26 Å beneath it as cut"]}, "method": {"name": "r²SCAN on a slab", "program": "our DFT code", "known_error": "In our r²SCAN tests, work functions were 0.2 eV too low on average and up to 0.7 (37 faces of 16 crystals), and five elements' mean surface energies within 21% of measurement; compounds' are untested."}, "notes": ["The surface stress is rough: in our test on one face of a metal, it went from 0.8 to 1.9 N/m with the mesh and the thickness.", "The cut leaves half of one plane on each side, and a face that ends in a whole plane can have very different values.", "The cut breaks 14.2 Dy–Cu (2.92 to 3.59 Å), 12.2 Dy–Pb (3.14 to 3.30 Å), 8.1 Cu–Pb (2.74 to 2.94 Å) and 4.1 Dy–Dy (3.68 Å) bonds per nm², for the two new faces together.", "The slab's two sides differ, so its energy and stress are their means, and any pair of numbers is in the order of the terminations.", "The slab is bare and stoichiometric. A learned potential (PET-OMat) chose its cut and starting positions, from which r²SCAN relaxed it, with its middle held. A reconstruction may have been missed, and no other thickness was tried.", "The values leave out spin–orbit coupling.", "The remaining notes are on the crystal's structure and ground state.", "A real form can lie above another if it is made at high pressure or temperature. DFT can also misrank two forms, as r²SCAN puts rutile above anatase, and hcp Co above bcc.", "Dy is calculated as trivalent, with its 4f electrons held in the core, so their moment and levels are left out. Its PAW file is pslibrary's, regenerated with an added f projector that was set by agreement with VASP.", "The ground state's values with spin–orbit coupling are our DFT code's without it, plus the changes that VASP finds in r²SCAN, since our DFT code can't add it with our PAW files that hold 4f electrons in the core."], "caution": "Some of these results are doubtful; see the notes after them.", "structure": {"cell": {"a": 4.567, "c": 7.367}, "sites": [["Dy", "2a", 0, 0, 0], ["Cu", "2b", "1/3", "2/3", 0.1693], ["Pb", "2b", "1/3", "2/3", 0.7697]], "relaxed_in": "r²SCAN", "starting_structure": "a calculated one from the Materials Project", "slab": {"atoms": 60, "thickness_A": 13.5, "surface_cell": {"a": 9.13, "b": 10.81, "gamma": 90.0}}}, "values": {"mean_surface_energy_J_per_m2": 1.16, "work_function_eV": [3.56, 4.04], "mean_tensile_surface_stress_averaged_over_directions_N_per_m": 0.8, "outer_atoms_move_out_from_slab_middle_A": [{"Cu": -0.83}, {"Cu": -0.53}]}, "ground_state": {"method": "r²SCAN", "program": "our DFT code", "energy_above_hull_meV_per_atom": 27, "magnetic_order_without_4f_moments": "none"}, "notes_on_the_results": {"notes": ["Relaxing moves Cu atoms by up to 1.1 Å, so the values are of a face that has rearranged, and may no longer end as it was cut.", "Another cut of this face gives 1.13 J/m², as the mean of its two sides.", "The remaining notes are on the crystal's structure and ground state.", "The crystal lies 27 meV per atom above another structure of this formula, one built by analogy with a form of DyAuPb, in space group F-43m."]}, "run_times": {"this_property": ["The learned potential PET-OMat, first guess at the structure, which DFT may not use (6 atoms): 15 s on 4 vCPUs (AMD EPYC).", "The learned potential PET-OMat, screening and relaxations of candidate slabs, 3 runs (at most 112 atoms): from 24 s (1 face) to 3.1 min (12 faces) on 16 vCPUs (AMD EPYC), summing to 4.0 min.", "Our DFT code, r²SCAN relaxation in a fixed cell, 6 runs (cell with vacuum): from 20 s (12 atoms, 64 k-points, 5 steps) to 3.8 min (60 atoms, 16 k-points, 6 steps) on 16 vCPUs (AMD EPYC), summing to 8.5 min.", "Our DFT code, r²SCAN single point, 7 runs: from 32 s (12 atoms, 756 k-points) to 3.7 min (60 atoms, 30 k-points, cell with vacuum) on 16 vCPUs (AMD EPYC), summing to 9.0 min.", "Our DFT code, r²SCAN single point, 4 runs: from 16 s (6 atoms, 1,296 k-points) to 1.9 min (6 atoms, 1,500 k-points) on 4 vCPUs (AMD EPYC), summing to 4.2 min.", "Together these used 6.0 vCPU-hours.", "These runs were for 6 cuts of its faces together."]}}